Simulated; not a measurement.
{"formula": "Bi2ZnF8", "space_group": "C2/m", "property": "elastic stiffness", "method": {"name": "r²SCAN, from the stresses under strains of about 1% with the atoms relaxed, at 0 K", "program": "dft", "known_error": "In our tests of r²SCAN on semiconductors and insulators without moments, the bulk modulus was typically 6% from the measured one (167 crystals), and the shear modulus 4%, mostly too high (57)."}, "notes": ["The constants are the independent ones, in Voigt's notation, with x along a and y in the plane of a and b.", "The first three moduli are a polycrystal's, as Hill's means of Reuss's and Voigt's bounds, and they give the sound speeds and the Debye temperature. The hydrostatic bulk modulus is a single crystal's, in the limit of zero pressure. The minimum conductivity is Cahill's estimate of what vibrations alone would carry in the same solid fully disordered, at high temperature, and isn't the crystal's.", "An elastically stable crystal can still have unstable vibrations.", "The values leave out spin–orbit coupling.", "The remaining notes are on the crystal's structure and ground state.", "Without spin–orbit coupling, the gap in r²SCAN of a compound of Pb, Bi or Po can be far wider than the real one, as it is in PbTe and Bi₂Te₃.", "With spin–orbit coupling a gap in r²SCAN is usually too narrow, so it needn't be nearer the real one than the gap without."], "caution": "Some of these results are doubtful; see the notes after them.", "values": {"bulk_modulus_GPa": 69.8, "shear_modulus_GPa": 24.1, "young_modulus_GPa": 64.8, "poisson_ratio": 0.35, "elastically_stable": true, "elastic_constants_GPa": {"C11": 116, "C12": 27.9, "C13": 48.9, "C22": 191, "C23": 62.8, "C33": 103, "C44": 23.0, "C55": 48.3, "C66": 11.6, "C15": 7.3, "C25": 29.5, "C35": 30.7, "C46": 12.1}, "density_g_per_cm3": 6.64, "hydrostatic_bulk_modulus_GPa": 62.9, "bulk_modulus_bounds_GPa": [62.9, 76.6], "shear_modulus_bounds_GPa": [13.6, 34.6], "universal_anisotropy_index": 8.0, "bulk_over_shear_modulus": 2.9, "young_moduli_along_x_y_z_GPa": [91.2, 150, 58.9], "linear_compressibilities_along_x_y_z_per_TPa": [5.13, 3.14, 7.63], "longitudinal_sound_speed_km_per_s": 3.92, "transverse_sound_speed_km_per_s": 1.9, "mean_sound_speed_km_per_s": 2.14, "debye_temperature_K": 262, "minimum_lattice_thermal_conductivity_W_per_m_K": 0.72}, "structure": {"cell": {"a": 9.821, "b": 7.3, "c": 4.714, "beta": 109.96}, "sites": [["Bi", "4i", 0.3223, 0, 0.6485], ["Zn", "2a", 0, 0, 0], ["F", "4i", 0.1286, 0, 0.7573], ["F", "4i", 0.4107, 0, 0.1607], ["F", "8j", 0.1421, 0.1887, 0.2618]], "relaxed_in": "r²SCAN", "starting_structure": "a calculated one from the Alexandria database"}, "ground_state": {"method": "r²SCAN", "program": "dft", "energy_above_hull_meV_per_atom": 25, "magnetic_order": "none"}, "notes_on_the_results": {"notes": ["The crystal is so anisotropic that its polycrystal's shear modulus, and what follows from that, is only a rough guide."]}, "run_times": {"this_property": ["r²SCAN relaxation in a fixed cell for the elastic constants, 9 runs (11 atoms, 126 k-points): from 8 s (2 steps) to 17 s (5 steps) on 16 vCPUs (AMD EPYC), summing to 1.9 min."]}}